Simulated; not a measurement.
{"formula": "Y2Ir3Si5", "space_group": "Ibam", "property": "surface energy and work function", "of": {"face": "(1 1 0)", "terminations": ["half a plane of Y, with Si at 0.69 Å beneath it as cut", "half a plane of Y, with 2 Si at 0.65 Å beneath it as cut"]}, "method": {"name": "r²SCAN on a slab", "program": "dft", "known_error": "In our r²SCAN tests, work functions were 0.2 eV too low on average and up to 0.7 (37 faces of 16 crystals), and five elements' mean surface energies within 21% of measurement; compounds' are untested."}, "notes": ["The surface stress is rough: in our test on one face of a metal, it went from 0.8 to 1.9 N/m with the mesh and the thickness.", "The cut leaves half of one plane on each side, and a face that ends in a whole plane can have very different values.", "The cut breaks 18.2 Y–Si (2.94 to 3.25 Å), 13.6 Y–Ir (3.05 to 3.40 Å), 11.4 Ir–Si (2.33 to 2.59 Å) and 4.5 Si–Si (2.53 Å) bonds per nm², for the two new faces together.", "The slab's two sides differ, so its energy and stress are their means, and any pair of numbers is in the order of the terminations.", "The slab is bare and stoichiometric. A learned potential (PET-OMat) chose its cut and starting positions, from which r²SCAN relaxed it, with its middle held. A reconstruction may have been missed, and no other thickness was tried.", "The values leave out spin–orbit coupling."], "structure": {"cell": {"a": 9.944, "b": 11.412, "c": 5.817}, "sites": [["Y", "8j", 0.2293, 0.3694, 0], ["Ir", "4a", 0, 0, 0.25], ["Ir", "8j", 0.1146, 0.6394, 0], ["Si", "4b", 0.5, 0, 0.25], ["Si", "8g", 0, 0.2268, 0.25], ["Si", "8j", 0.1547, 0.106, 0]], "relaxed_in": "r²SCAN", "starting_structure": "a calculated one from the Materials Project", "slab": {"atoms": 80, "thickness_A": 15.0, "surface_cell": {"a": 5.82, "b": 15.14, "gamma": 90.0}}}, "values": {"mean_surface_energy_J_per_m2": 1.89, "work_function_eV": [3.93, 4.09], "mean_tensile_surface_stress_averaged_over_directions_N_per_m": 0.8, "outer_atoms_move_out_from_slab_middle_A": [{"Y": -0.27}, {"Y": -0.23}]}, "ground_state": {"method": "r²SCAN", "program": "dft", "energy_above_hull_meV_per_atom": 0, "magnetic_order": "none"}, "notes_on_the_results": {"notes": ["Another cut of this face gives 1.85 J/m², as the mean of its two sides."]}, "run_times": {"this_property": ["The learned potential PET-OMat, first guess at the structure, which DFT may not use (20 atoms): 7 s on 4 vCPUs (AMD EPYC).", "The learned potential PET-OMat, screening and relaxations of candidate slabs, 4 runs: from 13 s (at most 112 atoms) to 4.4 min (at most 112 atoms, 12 faces) on 16 vCPUs (AMD EPYC), summing to 9.1 min.", "r²SCAN relaxation in a fixed cell, 4 runs (cell with vacuum): from 40 s (40 atoms, 28 k-points, 5 steps) to 4.6 min (120 atoms, 12 k-points, 8 steps) on 16 vCPUs (AMD EPYC), summing to 9.9 min.", "r²SCAN single point, 8 runs: from 31 s (20 atoms, 720 k-points) to 2.8 min (80 atoms, 40 k-points, cell with vacuum) on 16 vCPUs (AMD EPYC), summing to 13 min.", "Together these used 8.6 vCPU-hours.", "These runs were for 4 cuts of its faces together."]}}